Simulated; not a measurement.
{"formula": "Ca8In3", "space_group": "P-1", "property": "magnetic moments under pressure", "method": {"name": "r²SCAN, from cells of slightly less and more volume with the shape and atoms relaxed, at 0 K", "program": "our DFT code", "known_error": "In our tests of r²SCAN on three strongly magnetic metals, the net moment's fall with pressure was within 12% of the measured one in two of them, but three times too small in YFe₂, and in 29 crystals whose d ln m/d ln V was 1 or more, another meta-GGA found no magnetic order in half, and typically differed by a factor of two in the rest."}, "notes": ["The remaining notes are on the crystal's structure and ground state.", "r²SCAN can give a metal moments that are too large, or that the real one lacks, and can choose the wrong order."], "caution": "Some of these results are doubtful; see the notes after them.", "structure": {"cell": {"a": 9.583, "b": 9.661, "c": 9.727, "alpha": 69.79, "beta": 79.03, "gamma": 60.31}, "sites": [["Ca", "2i", 0.0208, 0.0994, 0.6479], ["Ca", "2i", 0.0454, 0.6219, 0.1103], ["Ca", "2i", 0.1215, 0.652, 0.7004], ["Ca", "2i", 0.2964, 0.0018, 0.1115], ["Ca", "2i", 0.3309, 0.2023, 0.3504], ["Ca", "2i", 0.3329, 0.2083, 0.7039], ["Ca", "2i", 0.3477, 0.731, 0.893], ["Ca", "2i", 0.4004, 0.5615, 0.3287], ["In", "1a", 0, 0, 0], ["In", "1g", 0, 0.5, 0.5], ["In", "2i", 0.3365, 0.34, 0.9736], ["In", "2i", 0.336, 0.8376, 0.5]], "relaxed_in": "r²SCAN", "starting_structure": "a calculated one from the Materials Project"}, "values": {"log_moment_slope_with_log_volume": 0.92, "hydrostatic_bulk_modulus_GPa": 27.4}, "ground_state": {"method": "r²SCAN", "program": "our DFT code", "energy_above_hull_meV_per_atom": 0, "magnetic_order": "ferromagnetic", "kind_of_order_is_decided_in_this_method": false}, "notes_on_the_results": {"notes": ["With 2% less and more volume (steps of 0.02 in ln V), and the shape and atoms relaxed, in the same magnetic order, the pressure changes by +0.57 and −0.53 GPa, which is a bulk modulus of 27.4 GPa. Each 1% of volume changes a by 0.32%, b by 0.34% and c by 0.34%, and the angles too.", "The integral of the spin density's size, which is 0.11 μB per atom, changes by −1.55% when squeezed and by +2.15% when stretched, so d ln m/d ln V is 0.92. The net moment changes by +0.005 and −0.002 μB per formula unit.", "Its elastic constants didn't settle whether the structure is mechanically stable, and these results are for it with its symmetry kept.", "The remaining notes are on the crystal's structure and ground state.", "An estimate puts this formula's other structure higher. It rests on a stored DFT result in VASP's r²SCAN, shifted by a fit to the scale of our DFT code's r²SCAN. Only the shift depends on a structure that a learned potential relaxed.", "The magnetic order is undecided, since no order with opposed spins was tried."]}, "run_times": {"this_property": ["Our DFT code, r²SCAN relaxation in a fixed cell, 9 runs (22 atoms, 150 k-points, spin-polarised): from 4.1 min (1 step) to 9.8 min (4 steps) on 16 vCPUs (AMD EPYC), summing to 73 min."]}}